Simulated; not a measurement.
{"formula": "AlPSe", "space_group": "C2/m", "property": "Bader charges", "method": {"name": "r²SCAN+rVV10, with Bader's analysis of the density", "program": "our DFT code", "known_error": "In our tests on over 100 crystals, our DFT code's and VASP's mean charges of an element differed by 0.01 e in the median, and by about 0.3 e at most, in perchlorates, where our DFT code's match a calculation with all the electrons."}, "notes": ["A Bader charge is not an oxidation state: in a salt it's usually smaller, and in an alloy it also counts how the atoms share the space.", "Our own script averages the atoms' charges, and gives any maximum of the density on a bond between two like atoms of a non-metal or metalloid to those atoms."], "caution": "The crystal's structure or ground state is in some doubt; see the notes after the results.", "values": {"mean_charges_e": {"Al": 2.19, "P": -0.69, "Se": -1.5}, "mean_basin_volumes_Å3": {"Al": 6.2, "P": 28.5, "Se": 36.5}}, "structure": {"cell": {"a": 12.816, "b": 3.6, "c": 6.91, "beta": 116.73}, "sites": [["Al", "4i", 0.1963, 0, 0.1158], ["P", "4i", 0.1844, 0, 0.442], ["Se", "4i", 0.3935, 0, 0.1376]], "relaxed_in": "r²SCAN+rVV10", "starting_structure": "a calculated one from the Alexandria database"}, "ground_state": {"method": "r²SCAN+rVV10", "program": "our DFT code", "energy_above_hull_meV_per_atom": 131, "magnetic_order": "none"}, "notes_on_the_results": {"notes": ["The remaining notes are on the crystal's structure and ground state.", "At its size, the gap in r²SCAN+rVV10 is typically 20 to 40% too narrow, by our tests, and can be under half the real one."]}, "run_times": {"this_property": ["Our DFT code, r²SCAN+rVV10 single point with Bader charges (6 atoms, 288 k-points): 20 s on 4 vCPUs (AMD EPYC)."]}}